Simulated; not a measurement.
{"material": "amorphous Ta₅₂Zr₄₈ oxide", "family": "amorphous high-κ oxides", "design": {"base": "Ta", "second": "Zr", "second_percent": 48, "third": null, "third_percent": 0, "fourth": null, "fourth_percent": 0, "nitrogen": 0}, "nominal_atomic_percent": {"O": 69.33, "Ta": 15.95, "Zr": 14.72}, "method": "One cell of this glass, which learned potentials quenched from the melt and DFT then relaxed. One cell's values scatter about the glass's. Springs kept the hot anions from pairing. So fast a quench leaves more disorder than a real glass has, and the composition may really crystallise or unmix. VASP then calculated the cells in r²SCAN+rVV10 at one k-point, without spin. A cell counts as relaxed if no force is over 0.15 eV/Å. A learned potential proposes how the ions follow a strain or a field, and directions in which it slides are pinned. That can leave one cell's modulus a fifth too high. The moduli are Voigt's averages, an upper bound. Neighbours are counted within 1.32 times the cation's usual distance to its three nearest anions, and their means are over the cations. The mean bond length averages each kind of bond's median. The formation energy is from the elements' crystals and molecules, whose runs had their own cutoff and k-meshes, with no correction. The electrons' responses are plain r²SCAN's. The spectrum is of independent electrons on a finer mesh, with the empty bands raised by HSE06's shift. Tauc's line is fitted where α is 30,000 to 200,000 per cm, and no gap is given where it ends well below the cells' lowest transitions. The index is at 633 nm, from ε∞ in a finite field, with that spectrum's dispersion.", "check_against_measurements": {"summary": "Against measurements on dense films and bulk glasses of oxides and oxynitrides, this method's mean error, and its root-mean-square error in a change, were: density 1% low and 5% (45 cases); Young's modulus 18% low and 21% (29 cases); index 1% high and 3% (34 cases); dielectric constant κ 3% low and 37% (76 cases); Tauc gap 13% low and 23% (31 cases, and 1 with no value). Over amorphous materials of all sorts, they were 1% high and 2% for 50 bond lengths, and 1% high and 13% for 53 coordination numbers. No formation energy or thermal conductivity was compared.", "properties": {"density": {"bar": "met", "least_change_taken_as_resolved": "12%"}, "Young's modulus": {"bar": "missed, with an error in a change of 21% (23% among films), against a bar of 11% and 64% for predicting no change", "least_change_taken_as_resolved": "26%"}, "refractive index": {"bar": "missed, with an error in a change of 4.1% among films, against a bar of 3.5% and 19% for predicting no change", "least_change_taken_as_resolved": "7%"}, "dielectric constant κ": {"bar": "missed, with an error in a change of 37% (45% among films), against a bar of 15% and 90% for predicting no change", "least_change_taken_as_resolved": "57%"}, "Tauc gap": {"bar": "missed, with an error in a change of 23%, against a bar of 9% and 39% for predicting no change", "least_change_taken_as_resolved": "26%"}, "mean bond length": {"bar": "missed, with an error in a change of 2.7% among films, against a bar of 2% and 22% for predicting no change", "least_change_taken_as_resolved": "4%"}, "mean coordination number": {"bar": "missed, with an error in a change of 13% (15% among films), against a bar of 10% and 69% for predicting no change", "least_change_taken_as_resolved": "17%"}}}, "known_limit": "In the comparison with measurements, five of nine films with much La or Zr had a calculated κ of 1.6 to 1.8 times the measured one, though two of LaLuO₃ had a third too little. So a rise in κ that comes from adding either may not be real.", "atoms_in_the_cell": {"O": 70, "Ta": 16, "Zr": 15}, "density_g_per_cm3": 6.809, "youngs_modulus_gpa": 94.829, "mean_coordination": 5.968, "mean_bond_length_angstrom": 2.044, "formation_energy_ev_per_atom": -3.283, "bulk_modulus_gpa": 87.868, "shear_modulus_gpa": 35.917, "failures": [], "structure_from_the_learned_potential": {"cubic_cell_side_angstrom": 11.005, "positions_angstrom": {"O": [[10.723, 5.562, 1.332], [4.279, 2.573, 5.276], [3.679, 0.005, 4.803], [9.519, 7.065, 10.272], [9.957, 8.176, 2.68], [8.99, 4.37, 10.992], [1.124, 7.495, 3.726], [1.156, 9.958, 4.126], [1.028, 4.848, 3.885], [2.422, 5.938, 1.911], [9.929, 8.165, 7.815], [4.086, 7.558, 8.2], [5.878, 0.124, 8.21], [8.752, 9.796, 10.166], [6.757, 2.857, 0.513], [1.657, 1.946, 8.7], [4.566, 2.444, 7.758], [10.068, 1.462, 5.479], [5.662, 5.056, 2.369], [4.349, 3.909, 10.432], [2.494, 9.077, 1.736], [6.975, 5.782, 10.969], [7.404, 1.354, 9.655], [5.117, 9.391, 1.702], [2.316, 8.22, 6.173], [0.378, 4.583, 9.344], [9.046, 0.408, 7.704], [9.843, 1.737, 11.0], [0.077, 2.846, 2.524], [0.219, 3.403, 6.647], [1.681, 2.052, 4.695], [2.596, 4.443, 7.566], [3.816, 7.708, 3.723], [6.739, 2.985, 3.497], [0.513, 6.124, 6.971], [8.435, 5.898, 2.666], [8.94, 3.724, 4.606], [8.459, 6.444, 5.167], [1.871, 0.44, 10.956], [7.033, 0.129, 0.918], [8.238, 1.081, 2.902], [8.798, 8.838, 5.215], [6.433, 7.116, 3.969], [4.442, 1.028, 10.64], [5.416, 9.386, 5.868], [6.705, 1.037, 5.711], [4.894, 1.135, 2.488], [1.527, 8.414, 8.997], [0.591, 8.307, 0.45], [7.247, 9.396, 3.165], [3.568, 10.39, 7.464], [3.4, 9.558, 10.295], [3.483, 5.38, 5.266], [7.481, 9.23, 7.519], [7.052, 3.771, 8.915], [10.854, 10.636, 1.879], [6.328, 4.417, 5.906], [4.985, 5.124, 7.935], [9.57, 2.92, 8.458], [7.83, 7.846, 1.262], [1.511, 3.304, 0.416], [8.79, 5.599, 7.633], [4.424, 6.857, 0.399], [0.13, 10.706, 9.087], [1.176, 10.978, 6.817], [6.717, 7.023, 7.422], [2.392, 6.028, 9.774], [6.234, 9.175, 9.947], [2.968, 3.511, 2.727], [2.321, 0.864, 2.323]], "Ta": [[8.513, 7.718, 6.727], [1.078, 4.475, 1.898], [6.743, 9.312, 0.734], [5.317, 5.272, 0.572], [6.833, 5.113, 7.585], [8.345, 7.856, 3.587], [7.79, 10.642, 8.777], [6.662, 1.702, 2.012], [2.219, 9.985, 5.639], [8.642, 2.805, 10.097], [10.55, 4.781, 7.748], [0.658, 9.032, 2.434], [8.851, 6.14, 0.686], [4.123, 4.12, 6.517], [3.208, 1.971, 3.639], [2.536, 6.379, 3.774]], "Zr": [[2.275, 6.87, 7.837], [5.494, 2.224, 9.59], [8.196, 1.798, 4.717], [4.917, 0.771, 6.417], [5.323, 8.981, 7.893], [10.994, 3.192, 4.597], [3.577, 10.813, 1.043], [2.129, 10.809, 9.025], [2.591, 7.802, 10.915], [10.531, 8.786, 9.705], [2.27, 3.816, 9.568], [0.497, 1.321, 1.107], [7.164, 4.99, 3.927], [5.432, 8.849, 3.939], [10.817, 1.366, 7.491]]}}, "structure_relaxed_by_dft": {"cubic_cell_side_angstrom": 10.95, "positions_angstrom": {"O": [[10.72, 5.555, 1.318], [4.3, 2.563, 5.219], [3.67, 0.004, 4.744], [9.473, 7.026, 10.21], [9.877, 8.078, 2.554], [8.962, 4.318, 0.068], [1.04, 7.476, 3.716], [1.168, 9.909, 4.095], [1.055, 4.841, 3.887], [2.441, 5.964, 1.934], [9.898, 8.146, 7.776], [4.036, 7.521, 8.211], [5.838, 0.147, 8.186], [8.687, 9.746, 10.185], [6.685, 2.894, 0.511], [1.67, 1.909, 8.65], [4.529, 2.431, 7.694], [10.053, 1.434, 5.43], [5.674, 5.012, 2.349], [4.332, 3.879, 10.364], [2.482, 9.04, 1.725], [6.975, 5.746, 10.844], [7.355, 1.342, 9.655], [5.091, 9.338, 1.665], [2.307, 8.099, 6.095], [0.37, 4.579, 9.31], [8.972, 0.451, 7.696], [9.792, 1.697, 10.915], [0.074, 2.864, 2.52], [0.233, 3.369, 6.633], [1.706, 2.083, 4.703], [2.57, 4.421, 7.514], [3.759, 7.754, 3.73], [6.686, 2.951, 3.53], [0.486, 6.082, 6.905], [8.419, 5.838, 2.679], [8.893, 3.707, 4.635], [8.385, 6.413, 5.153], [1.785, 0.361, 10.925], [6.939, 0.157, 0.91], [8.247, 1.125, 2.843], [8.81, 8.8, 5.161], [6.391, 7.106, 3.919], [4.294, 1.04, 10.523], [5.383, 9.343, 5.837], [6.692, 0.972, 5.675], [4.86, 1.122, 2.476], [1.513, 8.315, 8.953], [0.607, 8.25, 0.448], [7.235, 9.378, 3.112], [3.551, 10.318, 7.395], [3.405, 9.502, 10.223], [3.485, 5.398, 5.262], [7.458, 9.232, 7.445], [7.014, 3.738, 8.878], [10.737, 10.577, 1.912], [6.273, 4.417, 5.912], [4.929, 5.106, 7.94], [9.505, 2.929, 8.401], [7.734, 7.748, 1.272], [1.525, 3.269, 0.416], [8.723, 5.619, 7.612], [4.448, 6.814, 0.386], [0.12, 10.648, 9.02], [1.165, 10.876, 6.77], [6.652, 7.042, 7.404], [2.403, 5.942, 9.748], [6.213, 9.131, 9.869], [2.983, 3.517, 2.679], [2.289, 0.869, 2.319]], "Ta": [[8.476, 7.71, 6.699], [1.138, 4.46, 1.89], [6.735, 9.261, 0.719], [5.341, 5.218, 0.547], [6.774, 5.132, 7.595], [8.302, 7.804, 3.558], [7.734, 10.587, 8.766], [6.627, 1.725, 2.005], [2.233, 9.897, 5.603], [8.589, 2.804, 10.046], [10.469, 4.747, 7.722], [0.641, 8.971, 2.405], [8.853, 6.109, 0.712], [4.121, 4.097, 6.484], [3.208, 1.968, 3.607], [2.495, 6.404, 3.814]], "Zr": [[2.257, 6.789, 7.771], [5.454, 2.181, 9.521], [8.184, 1.753, 4.693], [4.899, 0.759, 6.357], [5.285, 8.924, 7.864], [0.005, 3.204, 4.589], [3.542, 10.749, 1.037], [2.133, 10.773, 8.984], [2.619, 7.728, 10.848], [10.496, 8.747, 9.671], [2.287, 3.796, 9.525], [0.453, 1.304, 1.132], [7.129, 4.953, 3.936], [5.401, 8.853, 3.893], [10.769, 1.337, 7.439]]}}, "run_times": ["melt and quench on the learned potential PET-MAD-S 1.6 (with VASP's single points, to correct its pressure), 5 runs (101 atoms): 7,690 to 8,690 s each on 4 vCPUs (AMD EPYC).", "r²SCAN+rVV10 relaxation in VASP, 6 runs (98 to 101 atoms): 321 to 1,819 s each on 16 vCPUs (AMD EPYC, Intel Xeon).", "r²SCAN response to a field in VASP, 4 runs (98 to 101 atoms): 997 to 5,003 s each on 16 vCPUs (AMD EPYC, Intel Xeon).", "r²SCAN+rVV10 force constants in VASP, 4 runs (98 to 101 atoms): 647 to 770 s each on 16 vCPUs (AMD EPYC).", "r²SCAN+rVV10 elastic constants in VASP, 6 runs (98 to 101 atoms): 708 to 1,692 s each on 16 vCPUs (AMD EPYC, Intel Xeon).", "HSE06 levels in VASP, 4 runs (98 to 101 atoms): 183 to 299 s each on 16 vCPUs (AMD EPYC, Intel Xeon).", "r²SCAN optical spectrum in VASP, 4 runs (98 to 101 atoms): 492 to 1,170 s each on 16 vCPUs (AMD EPYC).", "melt and quench on the learned potential PET-MAD-S 1.6 (98 atoms): 4,471 s on 4 vCPUs (Intel Xeon)."]}